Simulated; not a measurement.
{"formula": "V2CoIrSi2", "space_group": "Pm", "property": "band gap under pressure", "method": {"name": "r²SCAN, from cells of slightly less and more volume with the shape and atoms relaxed, at 0 K", "program": "dft", "known_error": "In our tests of r²SCAN on nine mostly stiff crystals without moments, the gap's dE/d ln V was on average 1.0 eV from the measured one and its dE/dP 7 meV per GPa, though a soft crystal's error per GPa can be many times that."}, "notes": ["The slopes leave out spin–orbit coupling, which can change them.", "The remaining notes are on the crystal's structure and ground state.", "r²SCAN puts the magnetic metals Cr, Fe and Co too low in energy beside many of their compounds, so one that has been made can seem unstable, most of all where that element is among its competing phases.", "In an intermetallic compound, boride, carbide or silicide of a transition metal, the gap in r²SCAN can be too wide as well as too narrow."], "caution": "Some of these results are doubtful; see the notes after them.", "values": {"gap_slope_with_pressure_meV_per_GPa": -5.2, "gap_slope_with_log_volume_eV": 1.1, "least_direct_gap_slope_with_log_volume_eV": 0.8, "hydrostatic_bulk_modulus_GPa": 211}, "structure": {"cell": {"a": 6.819, "b": 3.918, "c": 13.028, "beta": 99.68}, "sites": [["V", "1a", 0, 0, 0], ["V", "1a", 0.237, 0, 0.749], ["V", "1a", 0.4857, 0, 0.5031], ["V", "1a", 0.7448, 0, 0.2402], ["V", "1b", 0.0113, 0.5, 0.5061], ["V", "1b", 0.2445, 0.5, 0.2396], ["V", "1b", 0.5037, 0.5, 0.0068], ["V", "1b", 0.7666, 0.5, 0.7592], ["Co", "1a", 0.1857, 0, 0.5662], ["Co", "1a", 0.6882, 0, 0.0617], ["Co", "1a", 0.9418, 0, 0.8177], ["Co", "1b", 0.1859, 0.5, 0.06], ["Ir", "1a", 0.4328, 0, 0.3093], ["Ir", "1b", 0.4384, 0.5, 0.8161], ["Ir", "1b", 0.688, 0.5, 0.5677], ["Ir", "1b", 0.936, 0.5, 0.3109], ["Si", "1a", 0.1239, 0, 0.3822], ["Si", "1a", 0.3704, 0, 0.1169], ["Si", "1a", 0.6366, 0, 0.8806], ["Si", "1a", 0.8835, 0, 0.632], ["Si", "1b", 0.1209, 0.5, 0.8795], ["Si", "1b", 0.3656, 0.5, 0.6264], ["Si", "1b", 0.624, 0.5, 0.3777], ["Si", "1b", 0.8737, 0.5, 0.1176]], "relaxed_in": "r²SCAN", "starting_structure": "a calculated one from the Open Quantum Materials Database"}, "ground_state": {"method": "r²SCAN", "program": "dft", "energy_above_hull_meV_per_atom": 65, "band_gap_eV": 0.49, "band_gap_with_spin_orbit_eV": 0.44, "magnetic_order": "none"}, "notes_on_the_results": {"notes": ["With 2% less and more volume (steps of 0.02 in ln V), and the shape and atoms relaxed, the pressure changes by +4.40 and −4.04 GPa, which is a bulk modulus of 211 GPa. Each 1% of volume changes a by 0.33%, b by 0.35% and c by 0.33%, and the angles too.", "The r²SCAN gap changes by −23 meV when squeezed and by +21 meV when stretched, so dE/d ln V is 1.10 eV and dE/dP is −5.2 meV per GPa.", "The least direct gap changes by −16 meV when squeezed and by +15 meV when stretched, so its dE/d ln V is 0.80 eV and its dE/dP is −3.8 meV per GPa.", "A slope of under 1 eV in the volume is within the method's error, so even its sign is unsure."]}, "run_times": {"this_property": ["r²SCAN relaxation in a fixed cell, 7 runs (24 atoms, 120 k-points): from 60 s (2 steps) to 1.9 min (4 steps) on 16 vCPUs (Intel Xeon), summing to 10 min.", "r²SCAN single point with band energies, 3 runs (24 atoms, 70 k-points, bands at 45 k-points): 28 to 42 s each on 16 vCPUs (Intel Xeon), summing to 1.8 min.", "Together these used 3.3 vCPU-hours."]}}